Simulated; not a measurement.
{"formula": "CaPdGa4", "space_group": "Pmma", "property": "relaxed structure and formation energy", "method": {"name": "r²SCAN", "program": "dft", "known_error": "On alloys and other crystals with few anions or none in our tests, it missed measured formation enthalpies by 0.05 eV per atom and volumes by 1.5% on average. Its competing phases and elements may have used any of our builds. Put on one zero, their energies agreed within 0.13 meV per atom in nine of ten, but about one magnetic run in fifty ended in another state."}, "notes": ["A learned potential took the relaxation's first steps, and DFT finished it. No distortion of lower symmetry was looked for, except any that an order of spins or orbitals brings, so the crystal may be unstable against one.", "The hull is built from a list of measured and predicted phases of these elements, in the same method. Most of those were relaxed by a learned potential and then loosely by DFT, which in a few left the potential's cell as it was.", "In our tests the cohesive energies of 22 transition metals missed by 0.4 eV per atom on average, and a compound carries its elements' errors in proportion.", "The states at the Fermi level are averaged over about 0.1 eV.", "A label such as Ga1 counts that element's sites, in the structure's order.", "The formation energy is relative to fcc Ca, fcc Pd (ferromagnetic in r²SCAN, unlike the real metal; the moments lower that metal by about 10 meV per Pd atom) and α-Ga."], "values": {"formation_energy_eV_per_atom": -0.469, "energy_above_hull_meV_per_atom": 95, "cohesive_energy_eV_per_atom": 3.39, "band_gap_eV": 0.0, "states_at_fermi_level_per_eV_per_atom": 0.34, "unenhanced_sommerfeld_coefficient_mJ_per_K2_per_mol_of_atoms": 0.8, "density_g_per_cm3": 6.33, "volume_Å3_per_atom": 18.59, "magnetic_order": "none", "dimensions_of_bonding": 3, "is_polar": false, "nearest_neighbours_Å": {"Pd–Ga": 2.41, "Ca–Pd": 2.95}, "neighbours": {"Ca": "1 Pd at 2.95 Å and 12 Ga at 3.04 to 3.34 Å", "Pd": "8 Ga (2 at 2.41, 4 at 2.64 and 2 at 2.78 Å) and 1 Ca at 2.95 Å", "Ga1": "2 Pd at 2.41 Å (180° apart), 8 Ga (4 at 2.84 and 4 at 3.04 Å) and 2 Ca at 3.31 Å [distorted cuboctahedron]", "Ga2": "2 Pd at 2.78 Å, 8 Ga (4 at 2.84, 2 at 2.96 and 2 at 3.03 Å) and 2 Ca at 3.04 Å [distorted cuboctahedron]", "Ga3": "2 Pd at 2.64 Å, 6 Ga at 2.81 to 3.04 Å and 4 Ca (2 at 3.17 and 2 at 3.34 Å)"}, "lowest_mixture_of_other_formulas": [{"formula": "CaPdGa3", "space_group": "Cmcm", "share_of_atoms": 0.357, "formation_energy_eV_per_atom": -0.653, "structure_is_by_analogy": true}, {"formula": "Ca2Pd3Ga9", "space_group": "C2/c", "share_of_atoms": 0.333, "formation_energy_eV_per_atom": -0.581, "structure_is_from": "Alexandria"}, {"formula": "Ca2PdGa10", "space_group": "I4/mmm", "share_of_atoms": 0.309, "formation_energy_eV_per_atom": -0.443, "structure_is_by_analogy": true}], "energy_above_that_mixture_meV_per_atom": 95}, "structure": {"cell": {"a": 7.713, "b": 4.087, "c": 7.076}, "sites": [["Ca", "2e", 0.25, 0, 0.3798], ["Pd", "2e", 0.25, 0, 0.7961], ["Ga", "2a", 0, 0, 0], ["Ga", "2f", 0.25, 0.5, 0.0615], ["Ga", "4j", 0.0573, 0.5, 0.6885]], "relaxed_in": "r²SCAN", "before_relaxation": {"source": "a calculated one from the Alexandria database", "space_group": "Pmma", "cell": {"a": 7.814, "b": 4.138, "c": 7.122}, "sites": [["Ca", "2e", 0.25, 0, 0.3796], ["Pd", "2e", 0.25, 0, 0.7952], ["Ga", "2a", 0, 0, 0], ["Ga", "2f", 0.25, 0.5, 0.0602], ["Ga", "4j", 0.0565, 0.5, 0.6885]]}}, "notes_on_the_results": {"notes": ["Another structure of this formula, one built by analogy with a form of CaPdIn₄, in space group Cmcm, lies 50 meV per atom below the crystal. That structure has a formation energy of −0.519 eV per atom and 18.5 Å³ per atom, and is listed with 12 atoms in its primitive cell. On its own mesh of k-points, that structure's gap is zero in r²SCAN.", "No moments survive from a start with parallel spins."]}, "run_times": {"relaxation_and_ground_state": ["The learned potential PET-MAD, first guess at the structure, which DFT may not use (12 atoms): 16 s on 4 vCPUs (Intel Xeon).", "r²SCAN single point, 3 runs (12 atoms): from 12 s (160 k-points, light settings) to 25 s (54 k-points, spin-polarised) on 4 vCPUs (Intel Xeon), summing to 59 s.", "r²SCAN single point (12 atoms, 400 k-points): 17 s on 16 vCPUs (Intel Xeon).", "r²SCAN relaxation, 2 runs (12 atoms): 12 s (168 k-points, 5 steps) and 28 s (400 k-points, 7 steps) on 16 vCPUs (Intel Xeon).", "r²SCAN single point with band energies (12 atoms, 224 k-points, bands at 198 k-points): 16 s on 16 vCPUs (Intel Xeon).", "Together these used 24 vCPU-minutes."]}}